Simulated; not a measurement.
{"formula": "MoPd2Au", "space_group": "P4/mmm", "property": "phonon-limited electrical resistivity", "method": {"name": "An attempt at harmonic phonons and their coupling to the electrons by linear response in r²SCAN, without spin–orbit coupling", "program": "dft", "known_error": "In our tests, several metals that have been made had an imaginary phonon in PBEsol, and of the 48 that didn't, three had one in r²SCAN."}, "values": {"resistivity_300K_microohm_cm": null}, "structure": {"cell": {"a": 2.769, "c": 8.123}, "sites": [["Mo", "1a", 0, 0, 0], ["Pd", "2h", 0.5, 0.5, 0.2358], ["Au", "1b", 0, 0, 0.5]], "relaxed_in": "r²SCAN", "starting_structure": "a calculated one from the Open Quantum Materials Database"}, "ground_state": {"method": "r²SCAN", "program": "dft", "energy_above_hull_meV_per_atom": 0, "magnetic_order": "none"}, "notes_on_the_results": {"notes": ["No value is given. In r²SCAN it has an imaginary harmonic phonon, of 8.1i meV at q = (0.5, 0.17, 0.5) in the reciprocal axes of the cell that is given. The crystal may distort, or be held by its atoms' own motion, or the functional may be wrong. In that phonon, Mo has 83% of the atoms' mean square displacement and Pd 17%. That displacement is 88% in the plane of a and b and 12% along c. Of the mean square motion between Mo and its nearest neighbours (Mo and Pd), 46% is along the bonds and the rest across them. Spin–orbit coupling is left out, which may matter with Au."]}, "run_times": {"this_property": ["r²SCAN single point (4 atoms, 128 k-points): 4 s on 4 vCPUs (Intel Xeon).", "r²SCAN relaxation (4 atoms, 588 k-points, 4 steps): 14 s on 4 vCPUs (Intel Xeon).", "r²SCAN relaxation (4 atoms, 3,380 k-points, 4 steps): 7 s on 16 vCPUs (AMD EPYC).", "r²SCAN DFPT electron–phonon coupling with its ground state, Boltzmann resistivity and Eliashberg equations, stopped early after an imaginary phonon (4 atoms, 486 k-points, 18-point q-mesh): 92 s on 16 vCPUs (Intel Xeon).", "Together these used 28 vCPU-minutes."]}}